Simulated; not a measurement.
{"formula": "Ag2HgSiTeS3", "space_group": "Cm", "property": "phonon spectrum", "method": {"name": "harmonic phonons by finite displacements in r²SCAN+rVV10", "program": "The DFT code for the forces and phonopy 4.13 for the interpolation, with our own scripts for the force constants and sums", "known_error": "In our tests of r²SCAN on insulators without moments, the highest optical frequency at Γ, without any longitudinal shift, was typically 1.3% from the measured one (91 crystals) and the entropy at 298 K 1.2% (62), with nine in ten within about 6 and 4%, but one soft polar mode was 30% too low."}, "notes": ["The force constants are from frozen waves at 6 distinct wavevectors, on a superlattice that is at least 11 Å across.", "The LO–TO splitting is from Born charges and ε∞ found by perturbation theory with r²SCAN.", "The optical frequencies at Γ are without the shift of the longitudinal modes.", "The sums over the modes are given whether or not the crystal survives to each temperature, and leave out anharmonicity and thermal expansion.", "An instability between the calculated wavevectors could be missed, as could a weak one to a uniform strain.", "The Debye temperature is that of a Debye spectrum with the same mean frequency, and can lie far from the usual one, which rests on the sound waves.", "Wavevectors q are in the reciprocal axes of the conventional cell.", "The values leave out spin–orbit coupling.", "The remaining notes are on the crystal's structure and ground state.", "r²SCAN+rVV10 puts Cu's and Ag's filled d levels too high, so such a compound's gap is typically 0.6 to 1.1 eV too narrow, and can close."], "caution": "Some of these results are doubtful; see the notes after them.", "values": {"has_imaginary_modes": false, "highest_frequency_cm-1": 532, "optical_frequencies_at_gamma_cm-1": [16, 32, 45, 46, 66, 68, 103, 106, 139, 149, 172, 204, 221, 229, 248, 266, 271, 315, 414, 476, 512], "highest_longitudinal_frequency_at_gamma_cm-1": 532, "frequencies_at_zone_boundary_cm-1": {"q = (0, 0, 1/2)": [18, 26, 26, 31, 32, 40, 62, 66, 87, 106, 115, 148, 156, 171, 204, 219, 229, 250, 259, 266, 315, 423, 481, 524], "q = (1, 0, 1/2)": [20, 26, 29, 34, 41, 51, 53, 67, 86, 109, 118, 147, 153, 180, 192, 217, 226, 241, 254, 277, 321, 423, 491, 523], "q = (1/2, 1/2, 1/2)": [20, 29, 36, 39, 39, 55, 59, 67, 86, 106, 119, 139, 150, 179, 195, 225, 237, 247, 254, 272, 312, 420, 490, 516], "q = (1, 0, 0)": [22, 26, 27, 31, 37, 46, 57, 64, 82, 111, 118, 144, 148, 175, 191, 226, 238, 241, 256, 278, 316, 429, 483, 526], "q = (1/2, 1/2, 0)": [24, 28, 34, 38, 44, 54, 59, 68, 77, 111, 125, 138, 146, 178, 194, 221, 230, 250, 258, 275, 316, 424, 496, 509]}, "dispersion_cm-1": {"(ζ, 0, 0)": {"ζ = 0": [0, 0, 0, 16, 34, 45, 46, 66, 68, 103, 110, 143, 149, 173, 204, 226, 229, 248, 266, 271, 319, 434, 476, 512], "ζ = 1/4*": [11, 21, 22, 37, 42, 43, 54, 67, 68, 105, 110, 140, 151, 175, 203, 223, 226, 252, 261, 272, 318, 435, 480, 513], "ζ = 1/2*": [15, 27, 30, 39, 41, 55, 63, 68, 77, 111, 111, 137, 151, 179, 199, 223, 224, 251, 255, 273, 317, 435, 485, 516], "ζ = 3/4*": [19, 27, 30, 36, 37, 52, 59, 65, 82, 111, 116, 142, 147, 178, 193, 226, 233, 242, 256, 276, 316, 432, 484, 522], "ζ = 1": [22, 26, 27, 31, 37, 46, 57, 64, 82, 111, 118, 144, 148, 175, 191, 226, 238, 241, 256, 278, 316, 429, 483, 526]}, "(0, ζ, 0)": {"ζ = 0": [0, 0, 0, 19, 32, 45, 48, 66, 68, 107, 115, 139, 160, 172, 204, 221, 232, 248, 268, 271, 315, 414, 507, 512], "ζ = 1/4*": [10, 18, 24, 30, 36, 44, 50, 63, 71, 104, 117, 141, 155, 172, 200, 223, 231, 251, 263, 276, 315, 414, 505, 511], "ζ = 1/2*": [13, 29, 31, 34, 42, 48, 54, 64, 76, 103, 120, 140, 149, 172, 195, 227, 229, 252, 260, 279, 315, 417, 498, 513], "ζ = 3/4*": [20, 27, 30, 36, 37, 49, 55, 66, 80, 108, 120, 139, 149, 174, 191, 227, 231, 248, 258, 279, 316, 424, 488, 521], "ζ = 1": [22, 26, 27, 31, 37, 46, 57, 64, 82, 111, 118, 144, 148, 175, 191, 226, 238, 241, 256, 278, 316, 429, 483, 526]}, "(0, 0, ζ)": {"ζ = 0": [0, 0, 0, 16, 33, 45, 46, 67, 68, 103, 110, 141, 149, 173, 204, 225, 229, 249, 266, 271, 316, 418, 476, 524], "ζ = 1/8*": [2, 11, 19, 21, 35, 43, 49, 67, 68, 105, 109, 142, 150, 173, 205, 224, 229, 249, 265, 271, 316, 419, 477, 524], "ζ = 1/4*": [10, 19, 24, 28, 38, 40, 58, 67, 70, 108, 109, 144, 152, 173, 205, 222, 228, 250, 263, 269, 316, 420, 479, 524], "ζ = 3/8*": [16, 24, 27, 30, 33, 41, 61, 67, 82, 107, 113, 147, 155, 172, 205, 219, 228, 250, 260, 267, 316, 422, 481, 524], "ζ = 1/2": [18, 26, 26, 31, 32, 40, 62, 66, 87, 106, 115, 148, 156, 171, 204, 219, 229, 250, 259, 266, 315, 423, 481, 524]}}, "density_of_states": {"bin_width_cm-1": 40, "percent_of_modes": [18, 17, 9, 10, 8, 9, 12, 4, 0, 0, 4, 0, 7, 1]}, "mean_frequency_cm-1": 178, "mean_frequency_by_element_cm-1": {"Ag": 71, "Hg": 54, "Si": 361, "Te": 113, "S": 251}, "debye_temperature_of_the_mean_frequency_K": 342, "widest_gap_cm-1": 93, "branch_groups": [{"branches": 9, "range_cm-1": [0, 87], "kinetic_energy_percent": {"Ag": 54, "Hg": 28}}, {"branches": 2, "range_cm-1": [102, 125], "kinetic_energy_percent": {"Te": 60, "Ag": 29}}, {"branches": 2, "range_cm-1": [136, 160], "kinetic_energy_percent": {"S": 35, "Te": 34, "Hg": 17, "Si": 11}}, {"branches": 1, "range_cm-1": [171, 182], "kinetic_energy_percent": {"S": 54, "Si": 23, "Ag": 10}}, {"branches": 1, "range_cm-1": [191, 205], "kinetic_energy_percent": {"S": 86}}, {"branches": 5, "range_cm-1": [217, 280], "kinetic_energy_percent": {"S": 85}}, {"branches": 1, "range_cm-1": [312, 321], "kinetic_energy_percent": {"S": 60, "Si": 33}}, {"branches": 1, "range_cm-1": [414, 435], "kinetic_energy_percent": {"S": 53, "Si": 45}}, {"branches": 2, "range_cm-1": [476, 532], "kinetic_energy_percent": {"Si": 62, "S": 38}}], "zero_point_energy_meV_per_atom": 33.1, "vibrational_free_energy_meV_per_atom": {"50 K": 31, "100 K": 24, "200 K": -2, "298 K": -38, "600 K": -191, "1000 K": -452}, "vibrational_entropy_J_per_K_mol_atoms": {"50 K": 9.2, "100 K": 18.1, "200 K": 30.9, "298 K": 39.6, "600 K": 56.2, "1000 K": 68.7}, "isochoric_heat_capacity_J_per_K_mol_atoms": {"50 K": 10.0, "100 K": 15.7, "200 K": 20.9, "298 K": 22.8, "600 K": 24.3, "1000 K": 24.7}, "isochoric_specific_heat_at_298_K_J_per_g_K": 0.273, "mean_on_site_force_constant_N_per_m": {"Ag": 50, "Hg": 62, "Si": 254, "Te": 125, "S": 142}, "rms_displacement_along_one_axis_at_298_K_Å": null, "rms_displacement_along_one_axis_at_0_K_Å": null, "rms_displacement_by_axis_at_298_K_Å": null}, "structure": {"cell": {"a": 8.231, "b": 7.89, "c": 7.065, "beta": 124.13}, "sites": [["Ag", "4b", 0, 0.2003, 0], ["Hg", "2a", 0.4474, 0, 0.4881], ["Si", "2a", 0.9356, 0, 0.4558], ["Te", "2a", 0.3026, 0, 0.7521], ["S", "2a", 0.8252, 0, 0.6646], ["S", "4b", 0.3562, 0.2822, 0.2413]], "relaxed_in": "r²SCAN+rVV10", "starting_structure": "a calculated one from the Open Quantum Materials Database"}, "ground_state": {"method": "r²SCAN+rVV10", "program": "dft", "energy_above_hull_meV_per_atom": 68, "magnetic_order": "none"}, "notes_on_the_results": {"notes": ["No mode is imaginary at the wavevectors that were calculated. Between them the interpolation dips to 6i cm⁻¹ in a few modes, which is probably its own error. Calculated directly at q = (1/4, 0, −1/4), where it gave 5i, the lowest mode is 16 cm⁻¹.", "The zone's boundary is listed only where a wave doubles the cell. The softest mode there has 76% of its kinetic energy on Hg and 14% on Ag, and moves the atoms mostly along b. Hg moves furthest.", "The displacements are unsettled and may be far off, and the sums at 50 to 200 K are less sure than the rest, since they rest on the longest waves, which the interpolation makes too soft.", "The dispersion's lines are in the reciprocal axes of the conventional cell, and run from Γ up to the wave that doubles the primitive cell. A point with * is interpolated, which is least sure for the lowest branches, and can make a real mode imaginary. At ζ = 0 the longitudinal modes have their shift for that direction. Here the interpolation may well make the lowest modes too soft."]}, "run_times": {"this_property": ["r²SCAN+rVV10 single point, 136 runs: from 15 s (8 atoms, 288 k-points) to 4.5 min (64 atoms, 40 k-points) on 16 vCPUs, summing to 1.9 h.", "r²SCAN DFPT permittivity and Born charges with their ground state (8 atoms, 200 k-points, 600-point k-mesh for the density and further k-points of its own for the field's response): 2.4 min on 16 vCPUs (AMD EPYC).", "phonopy, phonon spectrum and thermal properties from given force constants (8 atoms): 3 s on 4 vCPUs (AMD EPYC).", "phonopy, phonon density of states from given force constants (8 atoms): 3 s on 4 vCPUs (AMD EPYC).", "phonopy, phonon dispersion from given force constants (8 atoms): 1 s on 4 vCPUs (AMD EPYC).", "Together these used 30 vCPU-hours."]}}